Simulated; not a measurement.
{"formula": "MnMoO4", "space_group": "P2/c", "property": "band gap", "method": {"name": "HSE06, without phonons or spin–orbit coupling", "program": "dft", "known_error": "In our tests on 44 magnetic insulators of 3d metals, HSE06 missed the measured gap, mostly an edge of absorption, by 0.7 eV on average, and was usually too wide."}, "notes": ["Whether the gap is direct is judged in the zone of the magnetic cell, which is twice as large as the crystal's primitive cell and folds its bands.", "Excitations within a partly filled d shell can absorb light far below this gap.", "The remaining notes are on the crystal's structure and ground state.", "r²SCAN+U can choose the wrong magnetic order, or give one to a crystal that really has none."], "values": {"band_gap_eV": 2.53, "gap_type": "indirect", "least_direct_gap_eV": 2.66, "sizes_of_the_largest_moments_within_atomic_spheres_μB": {"Mn": 4.14}}, "structure": {"cell": {"a": 4.804, "b": 5.764, "c": 4.959, "beta": 90.62}, "sites": [["Mn", "2e", 0, 0.1868, 0.25], ["Mo", "2f", 0.5, 0.6864, 0.25], ["O", "4g", 0.2481, 0.1242, 0.6015], ["O", "4g", 0.2874, 0.3967, 0.0542]], "relaxed_in": "r²SCAN+U (U = 1.7 eV on Mn and 2.7 eV on Mo)", "starting_structure": "a calculated one from the Materials Project"}, "ground_state": {"method": "r²SCAN+U", "program": "dft", "energy_above_hull_meV_per_atom": 0, "band_gap_eV": 1.8, "magnetic_order": "antiferromagnetic"}, "run_times": {"this_property": ["HSE06 single point with band energies (24 atoms, 30 k-points, bands at 3 k-points, spin-polarised): 3.1 min on 16 vCPUs (AMD EPYC)."]}}